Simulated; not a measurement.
{"formula": "BaAu2ZnGa", "space_group": "I-4m2", "property": "electric field gradients and quadrupole couplings", "method": {"name": "r²SCAN", "program": "dft", "known_error": "These runs use's own PAW data, which differ from the ground state's."}, "notes": ["The gradients are for atoms at rest. Vzz is the tensor's principal value of largest size. A coupling is the size of eQVzz/h, for the isotope's tabulated quadrupole moment Q (Stone, IAEA, INDC(NDS)-0833, 2021).", "Spin–orbit coupling is left out, which can move the gradients at and beside Au. In our tests it moved some heavy elements' by next to nothing, and Bi's in Bi₂Se₃ by over half."], "caution": "Some of these results are doubtful; see the notes after them.", "structure": {"cell": {"a": 4.555, "c": 11.091}, "sites": [["Ba", "2a", 0, 0, 0], ["Au", "4e", 0, 0, 0.3677], ["Zn", "2c", 0, 0.5, 0.25], ["Ga", "2d", 0, 0.5, 0.75]], "relaxed_in": "r²SCAN", "starting_structure": "a calculated one from the Alexandria database"}, "values": {"sites": {"Ba": {"Vzz_1e21_V_per_m2": 3.27, "asymmetry": 0.0, "isotope": "137Ba", "quadrupole_coupling_size_MHz": 18.7, "highest_NQR_line_MHz": 9.33}, "Au": {"Vzz_1e21_V_per_m2": 10.4, "asymmetry": 0.17, "Vzz_axis": "at right angles to c", "isotope": "197Au", "quadrupole_coupling_size_MHz": 138, "highest_NQR_line_MHz": 69.3}, "Zn": {"Vzz_1e21_V_per_m2": 2.64, "asymmetry": 0.0, "isotope": "67Zn", "quadrupole_coupling_size_MHz": 7.77, "highest_NQR_line_MHz": 2.33}, "Ga": {"Vzz_1e21_V_per_m2": -2.51, "asymmetry": 0.0, "isotope": "69Ga", "quadrupole_coupling_size_MHz": 10.4, "highest_NQR_line_MHz": 5.19}}}, "ground_state": {"method": "r²SCAN", "program": "dft", "energy_above_hull_meV_per_atom": 20, "magnetic_order": "none"}, "notes_on_the_results": {"notes": ["By Löwdin's projections in the DFT code, Au's d orbitals hold 9.67 electrons, and dxy + dx²−y² − (dxz + dyz)/2 − dz² is −0.02, with z along the axis of Vzz. These counts move charge from anions to cations, so they compare only between sites with like neighbours, and to about 0.03 electron. A positive imbalance makes Vzz more positive, but uneven p orbitals, which aren't counted, often outweigh it.", "The gradient at Au is less sure than the known error says. Those of linear gold(I) were 11 to 38% too small, and those of square-planar gold(III) up to 1.9 mm/s off, most of all where the measured one is near zero.", "At Ba, Zn and Ga, a coarser mesh of k-points may change the gradient by up to a quarter, or by 0.04 × 10²¹ V/m² where it is small."]}, "run_times": {"this_property": ["r²SCAN single point with electric field gradients (5 atoms, 3,888 k-points): 76 s on 4 vCPUs (Intel Xeon).", "r²SCAN single point with electric field gradients on a coarser k-mesh as a check (5 atoms, 1,600 k-points): 18 s on 4 vCPUs (Intel Xeon).", "r²SCAN single point (5 atoms, 864 k-points): 26 s on 4 vCPUs (AMD EPYC).", "Together these used 8.0 vCPU-minutes."]}}